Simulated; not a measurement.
{"formula": "La3Ga3Al2", "space_group": "Cmcm", "property": "orbital make-up of the electronic states", "method": {"name": "r²SCAN, with Löwdin's projections of the states", "program": "our DFT code", "known_error": "In our tests on 61 crystals, our DFT code and VASP agreed within 0.05 eV on a centre and 1 point on a share nine times in ten, but another choice of orbitals often changes a share by 10 to 60% of itself, and typically moves a centre by 0.1 eV, or by 0.3 for an early metal's d and 0.7 for a metal's p."}, "notes": ["Our DFT code projects the states on free atoms' orbitals, made orthogonal by Löwdin's method, and our own script averages over energy, so counts and shares are approximate.", "A shell's centre is the mean energy of the middle 80% of its filled states, over all its element's atoms, and its marks are the means around their 10% and 90% points. Its count includes its share of the bonds, so a formally empty shell has one too.", "Energies are from the Fermi level, and states are counted down to −12 eV, or −17 for La 5d, Ga 4s, Ga 4p and Al 3p. A shell may have gaps between its marks, so its centre is a mean and needn't be a level. Weight in a distant band can pull a mark far out, and the centre too.", "Densities of states are of both spins, and are converged to about 5%, except beside narrow peaks and in dips. Those at the Fermi level are averaged over about 0.1 eV, so beside a steep edge they take in its tail.", "The rest of the states lies in shells that aren't named, such as most elements' outer s, or in no orbital, as between the atoms. Most metals' empty p shells aren't projected on, so their neighbours' counts and shares take in part of that weight.", "The d shell of La is wide enough to take in part of the neighbours' states, so its weight in the filled states and at the Fermi level can be too high.", "The f shell of La is empty in the free atom, so its count is mixed in from other states, and its weight in the filled states and at the Fermi level depends much on the projection."], "caution": "The crystal's structure or ground state is in some doubt; see the notes after the results.", "structure": {"cell": {"a": 4.442, "b": 11.781, "c": 15.04}, "sites": [["La", "4c", 0, 0.1399, 0.25], ["La", "8f", 0, 0.4297, 0.1078], ["Ga", "4c", 0, 0.8478, 0.25], ["Ga", "8f", 0, 0.1348, 0.0403], ["Al", "8f", 0, 0.2741, 0.6001]], "relaxed_in": "r²SCAN", "starting_structure": "a calculated one from the Alexandria database"}, "values": {"filled_shells": {"La 5d": {"electrons_per_atom": 2.2, "centre_eV": -1.79, "lower_mark_eV": -5.9, "upper_mark_eV": -0.3}, "La 4f": {"electrons_per_atom": 0.1, "centre_eV": -1.32, "lower_mark_eV": -4.2, "upper_mark_eV": -0.2}, "Ga 4s": {"electrons_per_atom": 1.1, "centre_eV": -6.21, "lower_mark_eV": -8.2, "upper_mark_eV": -2.8}, "Ga 4p": {"electrons_per_atom": 2.2, "centre_eV": -2.05, "lower_mark_eV": -5.4, "upper_mark_eV": -0.6}, "Al 3p": {"electrons_per_atom": 2.0, "centre_eV": -2.87, "lower_mark_eV": -7.0, "upper_mark_eV": -0.8}}, "states_at_the_fermi_level_per_eV_per_atom": 0.4, "mean_states_per_eV_per_atom_in_ranges_from_the_fermi_level": {"−1.5 to 0 eV": 0.69, "−0.3 to 0 eV": 0.52, "0 to 0.3 eV": 0.42, "0 to 1.5 eV": 0.65}, "shares_at_the_fermi_level_percent": {"La 5d": 55, "Ga 4p": 25, "Al 3p": 7, "La 4f": 6, "Ga 4s": 2, "the rest": 5}, "states_at_the_fermi_level_per_eV_per_atom_of_its_element": {"La 5d": 0.58, "La 4f": 0.063, "Ga 4s": 0.025, "Ga 4p": 0.26, "Al 3p": 0.11}}, "ground_state": {"method": "r²SCAN", "program": "our DFT code", "energy_above_hull_meV_per_atom": 41, "magnetic_order": "antiferromagnetic", "kind_of_order_is_decided_in_this_method": false}, "notes_on_the_results": {"notes": ["Within 1.5 eV of the Fermi level the density of states, per eV and atom and averaged over about 0.1 eV, is highest (0.99) at the upper end of that range. Within 1.5 eV of the Fermi level it is lowest (0.40) at the Fermi level.", "The remaining notes are on the crystal's structure and ground state.", "The magnetic order is undecided, since the lowest states are too close to rank with confidence. Only some starts reach its moments, and DFT often gives such a metal moments that the real one lacks, so this one's may not be real."]}, "run_times": {"this_property": ["Our DFT code, r²SCAN single point with density of states (16 atoms, 243 k-points, 1,280-point k-mesh for the density of states, spin-polarised): 5.7 min on 16 vCPUs (AMD EPYC)."]}}